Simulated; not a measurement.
{"formula": "AgAuZn6", "space_group": "P-6m2", "property": "Mössbauer parameters", "of": {"nucleus": "197Au"}, "method": {"name": "r²SCAN", "program": "dft", "known_error": "Those of linear gold(I) were 11 to 38% too small, and those of square-planar gold(III) up to 1.9 mm/s off, most of all where the measured one is near zero."}, "notes": ["Spin–orbit coupling is left out, which can move the gradients at and beside Au. In our tests it moved some heavy elements' by next to nothing, and Bi's in Bi₂Se₃ by over half.", "The line was fitted to shifts from −1.47 to +2.45 mm/s, so one outside that range may be further off."], "structure": {"cell": {"a": 5.571, "c": 4.4}, "sites": [["Ag", "1a", 0, 0, 0], ["Au", "1d", "1/3", "2/3", 0.5], ["Zn", "3j", 0.5035, 0.4965, 0], ["Zn", "3k", 0.8326, 0.1674, 0.5]], "relaxed_in": "r²SCAN", "starting_structure": "a calculated one from the Alexandria database"}, "values": {"sites": {"Au": {"isomer_shift_mm_per_s": null, "quadrupole_splitting_mm_per_s": -0.36, "Vzz_1e21_V_per_m2": -3.36, "asymmetry": 0, "Vzz_axis": "along c"}}}, "ground_state": {"method": "r²SCAN", "program": "dft", "energy_above_hull_meV_per_atom": 15, "magnetic_order": "none"}, "notes_on_the_results": {"notes": ["The parameters are for atoms at rest. Velocities are for the γ ray of 77.3 keV. The splitting has the sign of eQVzz, for the ground level's tabulated quadrupole moment Q of +547 mb (Stone, IAEA, INDC(NDS)-0833, 2021).", "At Au the isomer shift comes out as +2.62 mm/s.", "At Au, a coarser mesh of k-points changes the quadrupole splitting by 0.03 mm/s.", "By Löwdin's projections in the DFT code, Au's d orbitals hold 9.77 electrons, and dxy + dx²−y² − (dxz + dyz)/2 − dz² is +0.01, with z along the axis of Vzz. These counts move charge from anions to cations, so they compare only between sites with like neighbours, and to about 0.03 electron. A positive imbalance makes Vzz more positive, but uneven p orbitals, which aren't counted, often outweigh it.", "The isomer shift is against a source in Pt, from the density at the nucleus by a straight line that is fitted to the measured shifts of 12 sites. It misses those by nearly a fifth of their range, so the shift isn't given as a value."]}, "run_times": {"this_property": ["r²SCAN single point with electric field gradients (8 atoms, 4,275 k-points): 52 s on 4 vCPUs (Intel Xeon).", "r²SCAN single point with electric field gradients on a coarser k-mesh as a check (8 atoms, 2,160 k-points): 60 s on 4 vCPUs (Intel Xeon).", "r²SCAN single point (8 atoms, 891 k-points): 30 s on 4 vCPUs (AMD EPYC).", "Together these used 9.5 vCPU-minutes."]}}